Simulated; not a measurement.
{"formula": "ZnInAlS4", "space_group": "I-4", "property": "phonon spectrum", "method": {"name": "harmonic phonons by finite displacements in r²SCAN", "program": "The DFT code for the forces and phonopy 4.13 for the interpolation, with our own scripts for the force constants and sums", "known_error": "In our tests of r²SCAN on insulators without moments, the highest optical frequency at Γ, without any longitudinal shift, was typically 1.3% from the measured one (91 crystals) and the entropy at 298 K 1.2% (62), with nine in ten within about 6 and 4%, but one soft polar mode was 30% too low."}, "notes": ["The force constants are from frozen waves at 4 distinct wavevectors, on a superlattice that is at least 11 Å across.", "The LO–TO splitting is from Born charges and ε∞ found by perturbation theory with r²SCAN.", "The optical frequencies at Γ are without the shift of the longitudinal modes.", "The sums over the modes are given whether or not the crystal survives to each temperature, and leave out anharmonicity and thermal expansion.", "An instability between the calculated wavevectors could be missed, as could a weak one to a uniform strain.", "The Debye temperature is that of a Debye spectrum with the same mean frequency, and can lie far from the usual one, which rests on the sound waves.", "The dispersion's lines are in the reciprocal axes of the conventional cell, and run from Γ up to the wave that doubles the primitive cell. A point with * is interpolated, which is least sure for the lowest branches, and can make a real mode imaginary. At ζ = 0 the longitudinal modes have their shift for that direction.", "Wavevectors q are in the reciprocal axes of the conventional cell.", "The remaining notes are on the crystal's structure and ground state.", "The gap in r²SCAN is typically 20 to 30% too narrow, by our tests."], "values": {"has_imaginary_modes": false, "highest_frequency_cm-1": 475, "optical_frequencies_at_gamma_cm-1": [91, 103, 103, 132, 132, 203, 216, 258, 259, 259, 308, 313, 313, 342, 356, 407, 446, 446], "highest_longitudinal_frequency_at_gamma_cm-1": 475, "frequencies_at_zone_boundary_cm-1": {"q = (1/2, 0, 1/2)": [54, 80, 85, 89, 104, 105, 125, 131, 197, 227, 238, 255, 258, 302, 318, 330, 341, 360, 414, 457, 466], "q = (1/2, 1/2, 0)": [55, 59, 69, 89, 97, 115, 120, 127, 208, 232, 247, 252, 259, 291, 309, 332, 342, 359, 419, 456, 460], "q = (0, 0, 1)": [67, 67, 75, 103, 104, 104, 123, 123, 182, 221, 257, 257, 258, 310, 315, 315, 333, 369, 454, 455, 455]}, "dispersion_cm-1": {"(ζ, 0, 0)": {"ζ = 0": [0, 0, 0, 91, 103, 108, 132, 136, 203, 216, 258, 259, 263, 308, 313, 340, 342, 356, 407, 446, 475], "ζ = 1/4*": [41, 47, 57, 87, 99, 110, 129, 133, 203, 216, 252, 259, 260, 305, 313, 338, 343, 357, 407, 451, 471], "ζ = 1/2*": [64, 76, 82, 86, 103, 105, 123, 133, 198, 225, 240, 255, 259, 302, 315, 328, 345, 360, 415, 457, 464], "ζ = 3/4*": [72, 74, 78, 91, 103, 110, 120, 130, 189, 226, 245, 256, 259, 305, 315, 319, 339, 365, 436, 458, 459], "ζ = 1": [67, 67, 75, 103, 104, 104, 123, 123, 182, 221, 257, 257, 258, 310, 315, 315, 333, 369, 454, 455, 455]}, "(ζ, ζ, 0)": {"ζ = 0": [0, 0, 0, 91, 103, 108, 132, 136, 203, 216, 258, 259, 263, 308, 313, 340, 342, 356, 407, 446, 475], "ζ = 1/8*": [25, 34, 46, 89, 101, 109, 129, 135, 204, 216, 255, 258, 262, 306, 313, 337, 345, 356, 407, 448, 473], "ζ = 1/4*": [44, 62, 80, 84, 95, 108, 123, 130, 206, 219, 251, 257, 259, 300, 312, 336, 345, 357, 410, 453, 467], "ζ = 3/8*": [53, 68, 74, 85, 98, 114, 119, 126, 208, 226, 250, 253, 259, 294, 310, 334, 344, 358, 415, 457, 461], "ζ = 1/2": [55, 59, 69, 89, 97, 115, 120, 127, 208, 232, 247, 252, 259, 291, 309, 332, 342, 359, 419, 456, 460]}, "(0, 0, ζ)": {"ζ = 0": [0, 0, 0, 92, 103, 103, 132, 132, 210, 216, 259, 259, 278, 308, 313, 313, 343, 356, 446, 446, 457], "ζ = 1/4*": [24, 24, 37, 90, 103, 103, 131, 131, 204, 219, 258, 258, 274, 308, 313, 313, 342, 359, 448, 448, 456], "ζ = 1/2*": [45, 45, 69, 86, 104, 104, 127, 127, 195, 222, 258, 258, 266, 309, 314, 314, 338, 364, 451, 451, 455], "ζ = 3/4*": [61, 61, 77, 95, 105, 105, 124, 124, 186, 222, 257, 257, 260, 310, 314, 314, 335, 368, 454, 454, 454], "ζ = 1": [67, 67, 75, 103, 104, 104, 123, 123, 182, 221, 257, 257, 258, 310, 315, 315, 333, 369, 454, 455, 455]}}, "density_of_states": {"bin_width_cm-1": 25, "percent_of_modes": [0, 2, 8, 10, 12, 6, 0, 2, 5, 6, 10, 2, 9, 9, 5, 0, 4, 1, 9]}, "mean_frequency_cm-1": 234, "mean_frequency_by_element_cm-1": {"Zn": 144, "In": 126, "Al": 335, "S": 258}, "debye_temperature_of_the_mean_frequency_K": 449, "widest_gap_cm-1": 46, "branch_groups": [{"branches": 8, "range_cm-1": [0, 136], "kinetic_energy_percent": {"S": 36, "In": 29, "Zn": 27}}, {"branches": 5, "range_cm-1": [182, 278], "kinetic_energy_percent": {"S": 70, "Zn": 14, "Al": 11}}, {"branches": 4, "range_cm-1": [291, 346], "kinetic_energy_percent": {"S": 88}}, {"branches": 1, "range_cm-1": [356, 369], "kinetic_energy_percent": {"S": 94}}, {"branches": 3, "range_cm-1": [407, 475], "kinetic_energy_percent": {"Al": 60, "S": 40}}], "zero_point_energy_meV_per_atom": 43.5, "vibrational_free_energy_meV_per_atom": {"50 K": 43, "100 K": 40, "200 K": 24, "298 K": 0, "600 K": -117, "1000 K": -330}, "vibrational_entropy_J_per_K_mol_atoms": {"50 K": 3.1, "100 K": 9.2, "200 K": 20.1, "298 K": 28.3, "600 K": 44.6, "1000 K": 57.1}, "isochoric_heat_capacity_J_per_K_mol_atoms": {"50 K": 5.8, "100 K": 12.0, "200 K": 19.2, "298 K": 21.9, "600 K": 24.1, "1000 K": 24.6}, "isochoric_specific_heat_at_298_K_J_per_g_K": 0.458, "mean_on_site_force_constant_N_per_m": {"Zn": 105, "In": 164, "Al": 212, "S": 149}, "rms_displacement_along_one_axis_at_298_K_Å": {"Zn": 0.111, "In": 0.104, "Al": 0.1, "S": 0.104}, "rms_displacement_along_one_axis_at_0_K_Å": {"Zn": 0.049, "In": 0.041, "Al": 0.052, "S": 0.053}, "rms_displacement_by_axis_at_298_K_Å": {"Zn": {"c": 0.116, "perpendicular to c": 0.108}, "In": {"c": 0.111, "perpendicular to c": 0.1}, "Al": {"c": 0.092, "perpendicular to c": 0.104}, "S": {"c": 0.104, "perpendicular to c": 0.104}}}, "structure": {"cell": {"a": 5.526, "c": 10.413}, "sites": [["Zn", "2a", 0, 0, 0], ["In", "2b", 0, 0, 0.5], ["Al", "2c", 0, 0.5, 0.25], ["S", "8g", 0.2345, 0.2444, 0.1354]], "relaxed_in": "r²SCAN", "starting_structure": "a calculated one, made by putting other elements into a structure from the Materials Project or the Crystallography Open Database and relaxing it with the learned potential PET-OMat"}, "ground_state": {"method": "r²SCAN", "program": "dft", "energy_above_hull_meV_per_atom": 3, "magnetic_order": "none"}, "notes_on_the_results": {"notes": ["The zone's boundary is listed only where a wave doubles the cell. The softest mode there has 47% of its kinetic energy on In, 29% on S and 16% on Zn. In moves furthest."]}, "run_times": {"this_property": ["r²SCAN single point, 51 runs: from 9 s (7 atoms, 128 k-points) to 27 s (14 atoms, 64 k-points) on 4 vCPUs (AMD EPYC), summing to 18 min.", "r²SCAN DFPT permittivity and Born charges with their ground state (7 atoms, 5×5×5 k-mesh, further k-points of its own for the field's response): 10 s on 16 vCPUs (AMD EPYC).", "phonopy, phonon spectrum and thermal properties from given force constants (7 atoms): 3 s on 4 vCPUs (Intel Xeon).", "phonopy, phonon density of states from given force constants (7 atoms): 2 s on 4 vCPUs (Intel Xeon).", "phonopy, phonon dispersion from given force constants (7 atoms): 1 s on 4 vCPUs (Intel Xeon).", "Together these used 74 vCPU-minutes."]}}